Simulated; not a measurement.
{"formula": "MgCu4ZnAl2", "space_group": "P4/mmm", "property": "electric field gradients and quadrupole couplings", "method": {"name": "r²SCAN", "program": "dft", "known_error": "In our tests on 74 crystals, 83 quadrupole couplings of various elements lay typically 10% from the measured ones, and within 25% four times in five, though small ones can be far off."}, "notes": ["The gradients are for atoms at rest. Vzz is the tensor's principal value of largest size. A coupling is the size of eQVzz/h, for the isotope's tabulated quadrupole moment Q (Stone, IAEA, INDC(NDS)-0833, 2021). A site's number counts its element's sites in the structure's order.", "At Mg, Zn, Al1 and Al2, a coarser mesh of k-points may change the gradient by up to a quarter, or by 0.04 × 10²¹ V/m² where it is small."], "caution": "Some of these results are doubtful; see the notes after them.", "values": {"sites": {"Mg": {"Vzz_1e21_V_per_m2": -0.27, "asymmetry": 0.0, "isotope": "25Mg", "quadrupole_coupling_size_MHz": 1.31, "highest_NQR_line_MHz": 0.392}, "Cu": {"Vzz_1e21_V_per_m2": 0.31, "asymmetry": 0.72, "Vzz_axis": "at right angles to c", "isotope": "63Cu", "quadrupole_coupling_size_MHz": 1.64, "highest_NQR_line_MHz": 0.887}, "Zn": {"Vzz_1e21_V_per_m2": 0.77, "asymmetry": 0.0, "isotope": "67Zn", "quadrupole_coupling_size_MHz": 2.26, "highest_NQR_line_MHz": 0.679}, "Al1": {"Vzz_1e21_V_per_m2": -0.73, "asymmetry": 0.0, "isotope": "27Al", "quadrupole_coupling_size_MHz": 2.6, "highest_NQR_line_MHz": 0.78}, "Al2": {"Vzz_1e21_V_per_m2": 0.66, "asymmetry": 0.0, "isotope": "27Al", "quadrupole_coupling_size_MHz": 2.33, "highest_NQR_line_MHz": 0.699}}}, "structure": {"cell": {"a": 4.207, "c": 5.977}, "sites": [["Mg", "1a", 0, 0, 0], ["Cu", "4i", 0, 0.5, 0.2605], ["Zn", "1d", 0.5, 0.5, 0.5], ["Al", "1b", 0, 0, 0.5], ["Al", "1c", 0.5, 0.5, 0]], "relaxed_in": "r²SCAN", "starting_structure": "a calculated one from the Open Quantum Materials Database"}, "ground_state": {"method": "r²SCAN", "program": "dft", "energy_above_hull_meV_per_atom": 56, "magnetic_order": "none"}, "notes_on_the_results": {"notes": ["At Cu, a coarser mesh of k-points changes the gradient by 18%.", "By Löwdin's projections, Cu's d orbitals hold 9.77 electrons, and dxy + dx²−y² − (dxz + dyz)/2 − dz² is 0.00, with z along the axis of Vzz. These counts move charge from anions to cations, so they compare only between sites with like neighbours, and to about 0.03 electron. A positive imbalance makes Vzz more positive, but uneven p orbitals, which aren't counted, often outweigh it."]}, "run_times": {"this_property": ["r²SCAN single point with electric field gradients (8 atoms, 3,600 k-points): 15 s on 16 vCPUs (AMD EPYC).", "r²SCAN single point with electric field gradients (8 atoms, 1,694 k-points): 24 s on 4 vCPUs (AMD EPYC).", "r²SCAN single point (8 atoms, 810 k-points): 18 s on 4 vCPUs (AMD EPYC).", "Together these used 6.8 vCPU-minutes."]}}